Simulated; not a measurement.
{"formula": "Ca4GeI5", "space_group": "C2/m", "property": "relaxed structure and formation energy", "method": {"name": "r²SCAN+rVV10", "program": "our DFT code", "known_error": "On compounds with a large volume per atom in our tests, it missed measured formation enthalpies by 0.06 eV per atom and volumes by 1.7% on average. Its competing phases and elements may have used any of our builds. Put on one zero, their energies agreed within 0.13 meV per atom in nine of ten, but about one magnetic run in fifty ended in another state."}, "notes": ["A learned potential took the relaxation's first steps, and DFT finished it. No distortion of lower symmetry was looked for, except any that an order of spins or orbitals brings, so the crystal may be unstable against one.", "The values with spin–orbit coupling rest on a further run, with no atom moved. All the others leave it out. In our tests on six compounds, our DFT code and VASP differed by 0.01 eV per atom on average in the coupling's effect on the formation energy.", "The hull is built from a list of measured and predicted phases of these elements, in the same method. Most of those were relaxed by a learned potential and then loosely by DFT, which in a few left the potential's cell as it was.", "The states at the Fermi level are averaged over about 0.1 eV.", "A label such as Ca1 counts that element's sites, in the structure's order.", "The formation energy is relative to fcc Ca, diamond Ge and solid I₂.", "Our list of phases has no other structure of this formula, so none was compared."], "structure": {"cell": {"a": 19.438, "b": 4.217, "c": 9.108, "beta": 104.25}, "sites": [["Ca", "4i", 0.1579, 0, 0.0896], ["Ca", "4i", 0.4968, 0, 0.7611], ["Ge", "2a", 0, 0, 0], ["I", "2c", 0, 0, 0.5], ["I", "4i", 0.3302, 0, 0.1644], ["I", "4i", 0.3301, 0, 0.6566]], "relaxed_in": "r²SCAN+rVV10", "before_relaxation": {"source": "a calculated one from the Alexandria database", "space_group": "C2/m", "cell": {"a": 19.771, "b": 4.281, "c": 9.313, "beta": 103.65}, "sites": [["Ca", "4i", 0.1559, 0, 0.0864], ["Ca", "4i", 0.498, 0, 0.7637], ["Ge", "2a", 0, 0, 0], ["I", "2c", 0, 0, 0.5], ["I", "4i", 0.3296, 0, 0.1582], ["I", "4i", 0.3331, 0, 0.6666]]}}, "values": {"formation_energy_eV_per_atom": -1.516, "energy_above_hull_meV_per_atom": 70, "cohesive_energy_eV_per_atom": 3.53, "band_gap_eV": 0.0, "states_at_fermi_level_per_eV_per_atom": 0.49, "unenhanced_sommerfeld_coefficient_mJ_per_K2_per_mol_of_atoms": 1.16, "density_g_per_cm3": 3.98, "volume_Å3_per_atom": 36.19, "magnetic_order": "none", "list_of_orders": [{"order": "spins opposed in all of the Ge–Ge pairs at 4.26 Å and none at 9.01 Å (0.2 μB on Ge)", "energy_meV_per_magnetic_atom": -38}, {"order": "spins opposed in all of the Ge–Ge pairs at 4.26 Å and all at 9.01 Å (0.2 μB on Ge)", "energy_meV_per_magnetic_atom": -17.0}, {"order": "no moments", "energy_meV_per_magnetic_atom": 0}], "formation_energy_with_spin_orbit_eV_per_atom": -1.503, "band_gap_with_spin_orbit_eV": 0.0, "states_at_fermi_level_with_spin_orbit_per_eV_per_atom": 0.44, "dimensions_of_bonding": 3, "is_polar": false, "nearest_neighbours_Å": {"Ca–Ge": 2.98, "Ca–I": 3.1}, "neighbours": {"Ca1": "1 Ge at 2.98 Å and 5 I (2 at 3.10, 2 at 3.18 and 1 at 3.25 Å)", "Ca2": "2 Ge at 3.02 Å and 4 I (1 at 3.14, 2 at 3.19 and 1 at 3.26 Å)", "Ge": "6 Ca (2 at 2.98 and 4 at 3.02 Å) [octahedron]", "I1": "4 Ca at 3.19 Å", "I2": "4 Ca (2 at 3.18, 1 at 3.25 and 1 at 3.26 Å)", "I3": "3 Ca (2 at 3.10 and 1 at 3.14 Å)"}, "lowest_mixture_of_other_formulas": [{"formula": "CaI2", "space_group": "P-3m1", "share_of_atoms": 0.45, "formation_energy_eV_per_atom": -1.849, "structure_is_from": "the Materials Project"}, {"formula": "Ca4GeI4", "space_group": "C2/m", "share_of_atoms": 0.45, "formation_energy_eV_per_atom": -1.504, "structure_is_by_analogy": true}, {"formula": "CaGe", "space_group": "Cmcm", "share_of_atoms": 0.1, "formation_energy_eV_per_atom": -0.772, "structure_is_from": "the Materials Project"}], "energy_above_that_mixture_meV_per_atom": 70}, "notes_on_the_results": {"notes": ["Through its 5 I, Ca1 shares edges with 4 Ca, and corners with 5 Ca (Ca–I–Ca 84 to 180°). Through its 4 I, Ca2 shares an edge with 1 Ca, and corners with 9 Ca (Ca–I–Ca 83 to 180°). That count leaves out Ge.", "No order of the spins is lower than this one, of those found from seven collinear starts. The list's distances and energies, per Ge, are from rougher runs with fewer k-points, on the structure relaxed from parallel spins. With the two compared states relaxed and with the full k-points, the lowest of them lies 6.8 meV per Ge below this state, but it repeats an order of the crystal's own cell in a larger one, and isn't counted. In a metal such a difference can come from the two cells' k-meshes alone."]}, "run_times": {"relaxation_and_ground_state": ["The learned potential PET-MAD, first guess at the structure, which DFT may not use (10 atoms): 21 s on 4 vCPUs (AMD EPYC).", "Our DFT code, r²SCAN+rVV10 single point, 2 runs (10 atoms): 27 s (96 k-points, light settings) and 74 s (24 k-points, spin-polarised) on 4 vCPUs (Intel Xeon).", "Our DFT code, r²SCAN+rVV10 single point, 10 runs (light settings): from 7 s (10 atoms, 108 k-points) to 59 s (20 atoms, 60 k-points, spin-polarised) on 16 vCPUs, summing to 4.1 min.", "Our DFT code, r²SCAN+rVV10 relaxation, 7 runs: from 33 s (10 atoms, 108 k-points, 6 steps) to 5.0 min (20 atoms, 144 k-points, spin-polarised, 4 steps) on 16 vCPUs, summing to 13 min.", "Our DFT code, r²SCAN+rVV10 relaxation, 5 runs (20 atoms, spin-polarised): from 7.5 min (36 k-points, 8 steps) to 59 min (144 k-points, 4 steps) on 32 vCPUs, summing to 2.5 h.", "Our DFT code, r²SCAN+rVV10 single point (20 atoms, 60 k-points, spin-polarised): 18 min on 16 vCPUs (AMD EPYC).", "Our DFT code, r²SCAN+rVV10 single point with band energies (10 atoms, 144 k-points, bands at 204 k-points): 28 s on 16 vCPUs (AMD EPYC).", "Our DFT code, r²SCAN+rVV10 single point with density of states (10 atoms, 80 k-points, 640-point k-mesh for the density of states): 13 s on 16 vCPUs (AMD EPYC).", "Our DFT code, r²SCAN+rVV10+SOC single point with density of states (10 atoms, 80 k-points, 640-point k-mesh for the density of states): 43 s on 16 vCPUs (AMD EPYC).", "Together these used 89 vCPU-hours."]}}